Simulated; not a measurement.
{"formula": "Fe3Sn2", "space_group": "R-3m", "property": "pair of antisites", "of": {"defect": "Fe and Sn on each other's sites", "charge": 0}, "method": {"name": "r²SCAN supercell, relaxed in a fixed cell", "program": "dft", "known_error": "It wasn't checked against measurement; in seven tests a larger cell changed it by up to 0.34 eV, and may change it by more where the two atoms aren't neighbours or leave their sites."}, "notes": ["Two nearby atoms of unlike elements, from among Fe and Sn, were exchanged in a ferromagnetic supercell of 60 atoms that repeats every 10.5 Å, and all atoms were relaxed in the fixed cell.", "An element's sites are numbered in the order in which the structure lists them.", "The values leave out spin–orbit coupling.", "The remaining notes are on the crystal's structure and ground state.", "r²SCAN puts the magnetic metals Cr, Fe and Co too low in energy beside many of their compounds, so one that has been made can seem unstable, most of all where that element is among its competing phases. r²SCAN puts grey tin, the reference for Sn, about 0.1 eV per atom too far below white tin, the metal (against the real difference in Mehl et al., arXiv:2010.07168). So a metal's formation energy can be about 0.1 eV too high for each Sn atom, as our fit to measured intermetallics also finds, with a wide scatter. That changes its energy above the hull only where elemental Sn is a competing phase.", "r²SCAN can give a metal moments that are too large, or that the real one lacks, and can choose the wrong order."], "caution": "The crystal's structure or ground state is in some doubt; see the notes after the results.", "values": {"energy_to_exchange_two_nearby_atoms_eV": 2.15}, "structure": {"cell": {"a": 5.333, "c": 20.008}, "sites": [["Fe", "18h", 0.1596, 0.8404, 0.4468], ["Sn", "6c", 0, 0, 0.1047], ["Sn", "6c", 0, 0, 0.3303]], "relaxed_in": "r²SCAN", "starting_structure": "a calculated one from the Materials Project"}, "ground_state": {"method": "r²SCAN", "program": "dft", "energy_above_hull_meV_per_atom": 70, "magnetic_order": "ferromagnetic"}, "notes_on_the_results": {"notes": ["The cheapest pair is Fe–Sn2 (2.73 Å), whose exchange takes 2.15 eV.", "The mean distance to the atoms that were nearest to each site goes from 2.68 to 2.84 Å with Sn on Fe's site (7 Fe and 4 Sn, which end at 2.68 to 3.10 Å) and from 2.74 to 2.77 Å with Fe on Sn2's site (1 Sn and 5 Fe, which end at 2.45 to 3.25 Å).", "The exchanged atoms' moments: Fe +3.0 μB, against +2.6 on its own site. Each is counted in a sphere whose size follows the atom's shortest bond, so part of a change can come from that. It changes the crystal's net moment by +1.33 μB.", "A learned potential (PET-OMat) gave DFT its first guesses, and found no other low minimum by pushing the atoms around this pair, leaving aside any in which it goes back. Also relaxed: Fe–Sn1 (2.67 Å), 0.02 eV higher; Fe–Sn2 (2.76 Å), 0.14 eV higher; Fe–Sn1 (2.81 Å), 0.42 eV higher. Part of that comparison is only on the relaxation's coarser k-points.", "The remaining notes are on the crystal's structure and ground state.", "Learned potentials relaxed some other structures of this formula and put them higher, and DFT didn't calculate them, so one may still be lower."]}, "run_times": {"this_property": ["The learned potential PET-OMat, relaxations of a supercell with an antisite pair (60 atoms, 4 defect positions): 33 s on 16 vCPUs (AMD EPYC).", "r²SCAN relaxation in a fixed cell, 5 runs (60 atoms, 3×3×3 k-mesh, spin-polarised): from 4.9 min (4 steps) to 9.6 min (9 steps) on 16 vCPUs (AMD EPYC), summing to 35 min.", "r²SCAN single point, 5 runs (spin-polarised): from 2.3 min (10 atoms, 1,080 k-points) to 6.6 min (60 atoms, 3×3×3 k-mesh) on 16 vCPUs (AMD EPYC), summing to 21 min.", "r²SCAN single point (10 atoms, 162 k-points, spin-polarised): 41 s on 4 vCPUs (AMD EPYC).", "r²SCAN single point, 3 runs (60 atoms, 180 k-points, spin-polarised): 9.7 to 18 min each on 32 vCPUs (Intel Xeon), summing to 39 min.", "Together these used 36 vCPU-hours.", "Its runs, timed or not, include those on the perfect crystal."]}}